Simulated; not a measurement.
{"formula": "Hf3Pd4Sb4", "space_group": "I-42m", "property": "quasiparticle band gap", "method": {"name": "G₀W₀ from r²SCAN with the DFT code's correction for the incomplete basis, without phonons or spin–orbit coupling, but for the values that name the coupling", "program": "The DFT code, with the basis correction from", "known_error": "In our tests on 13 compounds of Ru, Pd, Os, Ir or Pt, G₀W₀ from r²SCAN with the basis correction and the self-energy's diagonal alone missed 8 measured band gaps by 0.1 eV on average (by 13% in the median) and by 0.3 at worst, and was too wide in 5 and too narrow in 3. It lay from 0.12 eV below to 0.54 eV above the 5 measured optical gaps, which excitons can lower, and differed from them by 10% in the median. Spin–orbit coupling was included in those tests."}, "notes": ["For the gap with spin–orbit coupling, each band edge is moved as the coupling moves it in r²SCAN.", "Coordinates of k are in the reciprocal axes of the conventional cell."], "values": {"band_gap_eV": 0.73, "gap_type": "indirect", "valence_top_at": "Γ", "conduction_bottom_at": "zone-boundary point k = (0, 0, 1)", "least_direct_gap_eV": 1.22, "least_direct_gap_at": "near k = (0.12, 0.12, 0)", "numerical_error_eV": 0.25, "quasiparticle_weight_at_valence_top": 0.77, "quasiparticle_weight_at_conduction_bottom": 0.77, "gap_between_the_same_states_in_r²SCAN_eV": 0.67, "gap_between_the_same_states_with_bare_exchange_eV": 3.1, "band_gap_with_spin_orbit_eV": 0.73, "least_direct_gap_with_spin_orbit_eV": 1.17}, "structure": {"cell": {"a": 6.326, "c": 12.442}, "sites": [["Hf", "2a", 0, 0, 0], ["Hf", "4d", 0, 0.5, 0.25], ["Pd", "8i", 0.2393, 0.2393, 0.1292], ["Sb", "4c", 0, 0.5, 0], ["Sb", "4e", 0, 0, 0.2608]], "relaxed_in": "r²SCAN", "starting_structure": "a calculated one from the Open Quantum Materials Database"}, "ground_state": {"method": "r²SCAN", "program": "dft", "energy_above_hull_meV_per_atom": 0, "band_gap_eV": 0.67, "band_gap_with_spin_orbit_eV": 0.67, "magnetic_order": "none"}, "notes_on_the_results": {"notes": ["On 64 k-points, with the screening and the empty bands cut off at 100 eV, G₀W₀'s gap is an unconverged 0.94 eV between the final edge states. Extrapolating the mesh, from 32 and 64 points, changes that by −0.01 eV. The DFT code's own correction for the incomplete basis, taken from two further runs on that finer mesh, one without it and one with it and with the program's own choice of bands and screening cutoff, changes it by −0.20 eV. The numerical error is about ±0.25 eV, mostly from the basis. The basis's share of that error isn't measured for this crystal, but is taken as 40% of the correction, and at least 0.25 eV.", "The compact d levels of Pd converge very slowly with the basis in GW, so where they form a band edge, the gap rests on the DFT code's correction for that basis, and may be off by a few tenths of an eV. Its accuracy isn't established for Pd, where the error may be larger.", "Spin–orbit coupling changes r²SCAN's gap by under 0.02 eV.", "As is usual, this G₀W₀ takes only the self-energy's diagonal, and linearises the quasiparticle equation. The weights Z are from the runs without the basis correction.", "The DFT code gives the quasiparticle levels and their correction for the basis, and our own scripts extrapolate them in k-points and interpolate them onto a denser mesh of k-points."]}, "run_times": {"this_property": ["G₀W₀@r²SCAN quasiparticle energies with their ground state, 2 runs (11 atoms, 670 bands, 100 eV screening cutoff): 41 s (32 k-points) and 49 s (4×4×4 k-mesh) on 16 vCPUs (Intel Xeon).", "r²SCAN single point with band energies, 2 runs (11 atoms, 5×5×5 k-mesh): 19 s (bands at 2 k-points) and 24 s (bands at 8 k-points) on 4 vCPUs (Intel Xeon).", "G₀W₀@r²SCAN quasiparticle energies without the basis correction, with their ground state (11 atoms, 4×4×4 k-mesh, 670 bands, 100 eV screening cutoff): 2.0 min on 4 vCPUs (Intel Xeon).", "G₀W₀@r²SCAN quasiparticle energies with the basis correction, with their ground state (11 atoms, 4×4×4 k-mesh, 460 bands, 100 eV screening cutoff): 2.2 min on 4 vCPUs (Intel Xeon).", "r²SCAN+SOC single point with band energies (11 atoms, 75 k-points, with a search for the band edges over many further k-points): 18 s on 16 vCPUs (AMD EPYC).", "Together these used 48 vCPU-minutes."]}}